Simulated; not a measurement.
{"formula": "CsRb4K3F8", "space_group": "R-3m", "property": "Bader charges", "method": {"name": "r²SCAN, with Bader's analysis of the density", "program": "our DFT code", "known_error": "In our tests on over 100 crystals, our DFT code's and VASP's mean charges of an element differed by 0.01 e in the median, and by about 0.3 e at most, in perchlorates, where our DFT code's match a calculation with all the electrons."}, "notes": ["A Bader charge is not an oxidation state: in a salt it's usually smaller, and in an alloy it also counts how the atoms share the space.", "Our own script averages the atoms' charges, and gives any maximum of the density on a bond between two like atoms of a non-metal or metalloid to those atoms.", "The remaining notes are on the crystal's structure and ground state.", "The gap of a halide in r²SCAN is typically 25 to 35% too narrow, by our tests."], "values": {"mean_charges_e": {"Cs": 0.88, "Rb": 0.88, "K": 0.88, "F": -0.88}, "mean_basin_volumes_Å3": {"Cs": 33.4, "Rb": 26.2, "K": 20.6, "F": 18.4}}, "structure": {"cell": {"a": 7.891, "c": 19.332}, "sites": [["Cs", "3a", 0, 0, 0], ["Rb", "3b", 0, 0, 0.5], ["Rb", "9d", 0.5, 0, 0.5], ["K", "9e", 0.5, 0, 0], ["F", "6c", 0, 0, 0.2542], ["F", "18h", 0.1594, 0.8406, 0.5848]], "relaxed_in": "r²SCAN", "starting_structure": "a calculated one from the Alexandria database"}, "ground_state": {"method": "r²SCAN", "program": "our DFT code", "energy_above_hull_meV_per_atom": 19, "magnetic_order": "none"}, "run_times": {"this_property": ["Our DFT code, r²SCAN single point with Bader charges (16 atoms, 5×5×5 k-mesh): 22 s on 4 vCPUs (Intel Xeon)."]}}